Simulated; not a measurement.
{"formula": "SrS", "space_group": "Fm-3m", "property": "point defect", "of": {"defect": "interstitial S"}, "method": {"name": "HSE06 supercell at one k-point, with the atoms held where r²SCAN+rVV10 left them after a search in PBEsol, and corrected for its size", "program": "VASP 6.6.1, with our DFT code for the band gap and the permittivities, and pydefect 0.10.1 for the correction", "known_error": "This sort of defect wasn't checked systematically, but donors' levels deeper than 0.1 eV were 0.3 eV from measured ones on average, and anion vacancies' 0.5 eV."}, "notes": ["Charges from +2 to −2 were calculated, in a supercell of 54 atoms whose images lie 12.8 Å apart. There, at one mean-value k-point, away from Γ, VASP relaxed 13 defect structures with PBEsol, and then, with r²SCAN+rVV10, the best at each charge that the defect held. A relaxation stops, often at its first step in the second functional, once it is predicted to gain under 4 meV more in the first or 8 meV in the second, and that gain is counted. One that runs out of steps may have up to 50 meV left. The size correction (after Kumagai and Oba) uses a static permittivity of 10.2.", "VASP then ran HSE06 on six of the defect's structures and on the perfect cell, with the atoms held. Those are the states that were stable in r²SCAN or might become so, and the hybrid hasn't tested any other charge. The valence-band top is the perfect cell's highest level, moved by r²SCAN's step from its k-point to the true top, and the gap of 3.4 eV is HSE06's by our DFT code.", "Each charge's spin was chosen at a k-point that splits degenerate levels, and in PBEsol unless another came close there, so a higher one may be the true one. Only the nearest neighbours are listed, so longer bonds may be left out.", "The remaining notes are on the crystal's structure and ground state.", "The gap in r²SCAN+rVV10 is typically 20 to 30% too narrow, by our tests."], "caution": "Some of these results are doubtful; see the notes after them.", "values": {"host_band_gap_eV": 3.45, "stable_charges": [2, 1, 0, -2], "transition_levels": [{"charges": "+2/+1", "above_valence_band_eV": 0.12, "below_conduction_band_eV": 3.33}, {"charges": "+1/0", "above_valence_band_eV": 0.24, "below_conduction_band_eV": 3.21}, {"charges": "0/-2", "above_valence_band_eV": 3.37, "below_conduction_band_eV": 0.08}]}, "structure": {"cell": {"a": 6.016}, "sites": [["Sr", "4a", 0, 0, 0], ["S", "4b", 0.5, 0.5, 0.5]], "relaxed_in": "r²SCAN+rVV10", "starting_structure": "a measured one from the Crystallography Open Database"}, "ground_state": {"method": "r²SCAN+rVV10", "program": "our DFT code", "energy_above_hull_meV_per_atom": 0, "magnetic_order": "none"}, "notes_on_the_results": {"notes": ["As the Fermi level rises through the gap, the defect's charge goes from +2 to +1, then 0, then −2. (+2/+1) lies 0.12 eV above the valence-band top and 3.33 eV below the conduction-band bottom. (+1/0) lies 0.24 eV above the valence-band top and 3.21 eV below the conduction-band bottom. (0/−2) lies 3.37 eV above the valence-band top and 0.08 eV below the conduction-band bottom. It takes more than one electron at once (negative U), and there the charge −1 lies 0.42 eV higher.", "Counting from the valence-band top, the study from r²SCAN+rVV10's energies, in the same gap, has (+2/+1) at 0.07 eV; (+1/0) at 0.39 eV; (0/−2) at 3.32 eV.", "At a charge of −2, it has 4 Sr at 2.66 Å and 4 S at 3.01 to 3.05 Å. At a charge of 0, it has 1 S at 2.07 Å, and one S atom has moved 0.9 Å away from it. At a charge of +1, with one unpaired electron and 65% of the atoms' spin on two S, it has 1 S at 2.04 Å, and one S atom has moved 0.9 Å away from it. At a charge of +2, it has 3 S at 2.24 to 2.49 Å and 1 Sr at 2.66 Å, and one Sr atom has moved 0.8 Å away from it.", "At a charge of +1, HSE06 leaves a force of 0.9 eV/Å, net of any in the perfect cell, on an atom, so that state might gain up to some tenths of an eV by relaxing.", "That near the valence-band top, and at so high a charge, (+2/+1) may not lie in the gap at all, given the error of the correction for the cell's size. That near the conduction-band bottom, and at so high a charge, (0/−2) may not lie in the gap at all, given the error of the correction for the cell's size.", "The charge +1 is stable by only 0.06 eV, which is within this method's error, so it may not be stable at all. HSE06 often makes so wide a gap too narrow, by a few tenths of an eV or, in the widest, by over 2 eV, so levels may lie further from one edge or both than is given, and one just inside the true gap may be missed."]}, "run_times": {"this_property": ["Our DFT code, r²SCAN single point, 2 runs (2 atoms): 4 s (9×9×9 k-mesh) and 6 s (6×6×6 k-mesh) on 4 vCPUs (AMD EPYC).", "Our DFT code, r²SCAN single point with band energies, 3 runs (2 atoms): from 4 s (6×6×6 k-mesh, bands at 46 k-points) to 4 s (7×7×7 k-mesh, bands at 4 k-points) on 4 vCPUs (AMD EPYC), summing to 12 s.", "Our DFT code, HSE06 single point (2 atoms, 6×6×6 k-mesh): 4 s on 16 vCPUs (AMD EPYC).", "Our DFT code, r²SCAN DFPT Γ-point phonons, permittivity and Born charges with their ground state (2 atoms, 6×6×6 k-mesh, further k-points of its own for the field's response): 7 s on 4 vCPUs (AMD EPYC).", "pydefect, finite-size charge corrections, 25 runs: 2 to 4 s each on 4 vCPUs, summing to 69 s.", "Its runs, timed or not, include those on the perfect crystal, and the semilocal search for the defect's structures."]}}